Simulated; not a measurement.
{"formula": "Zn3P2S8", "space_group": "P-4n2", "property": "point defect", "of": {"defect": "Fe on Zn's site", "site": ["Zn", "4h", 0, 0.5, 0.0154]}, "method": {"name": "r²SCAN supercell at one k-point, searched from several starting structures in PBEsol, corrected for its size, and set against HSE06's band edges", "program": "VASP 6.6.1, with our DFT code for the band edges and the permittivity, and pydefect 0.10.1 for the correction", "known_error": "Twenty-nine levels of Ti to Cu, nearly all in tetrahedral semiconductors, were 0.2 eV from measured ones on average, but both in gaps of over 3.5 eV were 0.8 too high; formation energies were 0.5 eV off for Schottky and Frenkel pairs, nearly all in halides, and a like calculation of neutral oxygen vacancies was 0.8 eV off."}, "notes": ["The remaining notes are on the crystal's structure and ground state.", "The gap in r²SCAN is typically 20 to 30% too narrow, by our tests."], "caution": "Some of these results are doubtful; see the notes after them.", "structure": {"cell": {"a": 7.833, "c": 9.096}, "sites": [["Zn", "2a", 0, 0, 0], ["Zn", "4h", 0, 0.5, 0.0154], ["P", "4f", 0.2423, 0.2577, 0.25], ["S", "8i", 0.0235, 0.7485, 0.8622], ["S", "8i", 0.0312, 0.237, 0.3749]], "relaxed_in": "r²SCAN", "starting_structure": "a measured one from the Crystallography Open Database"}, "values": {"host_band_gap_eV": 3.46, "stable_charges": [1, 0, -1, -3], "further_charges_may_be_stable": true, "transition_levels": [{"charges": "+1/0", "above_valence_band_eV": 0.7, "below_conduction_band_eV": 2.76}, {"charges": "0/-1", "above_valence_band_eV": 2.47, "below_conduction_band_eV": 0.99}, {"charges": "-1/-3", "above_valence_band_eV": 3.38, "below_conduction_band_eV": 0.08}], "formation_energy_with_fermi_level_at_valence_band_top_eV": {"+1": -0.36, "0": 0.34, "-1": 2.8, "-2": 6.2, "-3": 9.56, "-4": 13.38}, "formation_energy_with_fermi_level_in_mid_gap_eV": 0.34, "growth_for_these_energies": {"favours_the_defect": "most", "chemical_potentials_from_elements_at_0_K_eV": {"Fe": -1.27, "Zn": -1.82}, "in_equilibrium_with": ["solid ZnS from the Materials Project", "solid Zn₄(P₂S₆)₃ from the Materials Project", "solid FeS₂ from the Materials Project"]}, "unpaired_electrons": {"+1": 5, "0": 4, "-1": 3, "-3": 5}, "capture_of_a_carrier": {"charge_before": -1, "captures": "hole", "zero_phonon_line_eV": 2.47, "relaxation_energy_eV": 0.24, "mean_phonon_energy_meV": 45, "huang_rhys_factor": 5.2, "classical_barrier_to_nonradiative_capture_eV": 5.25, "emission_peak_if_radiative_eV": 2.23, "emission_width_at_300_K_eV": 0.29}}, "ground_state": {"method": "r²SCAN", "program": "our DFT code", "energy_above_hull_meV_per_atom": 0, "magnetic_order": "none"}, "notes_on_the_results": {"notes": ["Charges from +2 to −4 were calculated, in a supercell of 52 atoms whose images lie 11.1 Å apart. There, at one mean-value k-point, away from Γ, VASP relaxed 44 defect structures with PBEsol, and then, with r²SCAN, the best at each charge that the defect held. A relaxation stops, often at its first step in the second functional, once it is predicted to gain under 4 meV more in the first or 8 meV in the second, and that gain is counted. One that runs out of steps may have up to 50 meV left. The size correction (after Kumagai and Oba) uses a static permittivity of 8.0 to 9.2 by axis. Of two sites it is on the one that is lowest at a charge of 0, by 0.08 eV in PBEsol. Its other charges were started only there, and on another site its levels may differ.", "Aligned by the mean electrostatic potential, HSE06's valence-band top lies 0.44 eV below r²SCAN's, and its conduction-band bottom 0.30 eV above r²SCAN's, whose gap is 2.72 eV with the supercell's settings. Unless it is said below, a deep level stays put while those edges move, so its depth changes by that edge's shift.", "The level (−1/−3) takes more than one electron at once, but there the charge −2 lies 0.02 eV higher, so near that a negative U isn't shown.", "At a charge of 0, with four unpaired electrons and 92% of the atoms' spin on one Fe, it has 4 S at 2.29 to 2.35 Å, where Zn had 4 S at 2.30 to 2.40 Å. At a charge of −1, with three unpaired electrons and 97% of the atoms' spin on one Fe, it has 4 S at 2.29 Å, where Zn had 4 S at 2.30 to 2.40 Å. At a charge of +1, with five unpaired electrons and 83% of the atoms' spin on one Fe, it has 4 S at 2.27 to 2.34 Å, where Zn had 4 S at 2.30 to 2.40 Å. At a charge of −3, with five unpaired electrons and 75% of the atoms' spin on one Fe, it has 4 S at 2.29 to 2.39 Å and 1 P at 2.42 Å, where Zn had 4 S at 2.30 to 2.40 Å, and one P atom has moved 1.2 Å towards the defect's site.", "At a charge of −1 the defect can capture a hole from the valence-band top, which frees 2.47 eV. The atoms then move, by 1.2 amu^½ Å in mass-weighted distance, and give 0.24 eV to phonons, so the emission peaks at 2.23 eV. Of that relaxation, 0.14 eV is the correction for the cell's size, mostly for the ions' polarisation beyond it. The motion and its forces are only those within the cell. By the forces that set off that motion, the phonons' mean energy is 45 meV, and so the Huang–Rhys factor is 5.2. That makes the band 0.24 eV wide at half its height in the cold, and 0.29 eV at 300 K. The two states' parabolas cross 5.3 eV up, which is the classical barrier to capture without light. Any error in HSE06's gap passes into these energies. Stiff modes rule the phonons' mean energy, so the Huang–Rhys factor is a lower bound. This isn't the light of a transition within Fe's own d or f shells, which wasn't calculated. The hole is taken from its band's edge, though by this method it first traps itself in this crystal, by 0.15 eV, which would lower the zero-phonon line by as much. In our tests in GaN, this method's emission peaks were 0.15 to 0.9 eV too low.", "Where Fe has a partly filled d or f shell, its levels are less sure, since r²SCAN misplaces such a shell. That near the conduction-band bottom, and at so high a charge, (−1/−3) may not lie in the gap at all, given the error of the correction for the cell's size.", "With the Fermi level less than 0.36 eV above the valence-band top, or less than 0.65 eV below the conduction-band bottom, its energy is below zero, so it would form until it had pushed the Fermi level back.", "At a charge of −4, where it isn't stable, the last carriers may be the band's own, which only so small a cell holds near the defect. The size correction reaches 2.6 eV, so the energy at a charge of −4 is less sure. The level (−1/−3) lies inside r²SCAN's own conduction band, and would leave the gap if it moved with that edge to HSE06's. By this method, the last electron at a charge of −3 is bound hardly more deeply, if at all, than one that traps itself in the perfect crystal, which gains 0.42 eV with its self-interaction avoided. So it may belong or pass to the host, and that charge may not be stable. An electron that might trap itself beside it wasn't sought. Only the nearest neighbours are listed, so longer bonds may be left out. HSE06 often makes so wide a gap too narrow, by a few tenths of an eV or, in the widest, by over 2 eV, so levels may lie further from one edge or both than is given, and one just inside the true gap may be missed. The edges' error also passes into the formation energies of charged states, and of those with a shallow or localised carrier."]}, "run_times": {"this_property": ["Our DFT code, r²SCAN single point (26 atoms, 3×3×3 k-mesh): 17 s on 4 vCPUs (AMD EPYC).", "Our DFT code, HSE06 single point with band energies (26 atoms, 3×3×3 k-mesh, bands at 1 k-point): 2.6 min on 16 vCPUs (AMD EPYC).", "Our DFT code, r²SCAN single point with band energies (26 atoms, 32 k-points, bands at 4 k-points): 17 s on 4 vCPUs (AMD EPYC).", "Our DFT code, r²SCAN DFPT Γ-point phonons, permittivity and Born charges with their ground state (26 atoms, 36 k-points, further k-points of its own for the field's response): 1.7 min on 16 vCPUs (AMD EPYC).", "pydefect, finite-size charge corrections, 46 runs: 1 to 4 s each on 4 vCPUs, summing to 95 s.", "Its runs, timed or not, include those on the perfect crystal, and any on an element, but not those behind its hull of competing phases."]}}